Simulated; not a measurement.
{"formula": "TiVW2", "space_group": "Immm", "property": "magnetic ground state among collinear orders", "method": {"name": "r²SCAN", "program": "dft", "known_error": "On metals of V to Ni other than oxides and halides in our tests, it told rightly whether a magnet has a net moment or is an antiferromagnet in 82 of 96, made strong magnets' net moments 14% too large on average, and gave moments to 13 of 22 that have no magnetic order. Its competing phases and elements may have used any of our builds. Put on one zero, their energies agreed within 0.13 meV per atom in nine of ten, but about one magnetic run in fifty ended in another state."}, "notes": ["The moments are spins alone, and a site's is that within a sphere whose radius is about 0.4 of its atom's shortest bond.", "The values with spin–orbit coupling rest on a further run, with no atom moved and the spins started along c. All the others leave it out.", "Plain r²SCAN's moments in the antiferromagnetic metals that we tested were about right where the measured ones are large, but 1 to 2 μB too high where those are about 2 μB or less. Plain r²SCAN also gives moments, small or large, to many metals that have no magnetic order."], "caution": "Some of these results are doubtful; see the notes after them.", "values": {"magnetic_order": "antiferromagnetic", "kind_of_order_is_decided_in_this_method": true, "net_moment_μB_per_formula_unit": 0.0, "site_moments_μB": {"Ti": [0.11, -0.11], "V": [0.71, -0.71]}, "with_spin_orbit": {"sizes_of_spin_moments_μB": {"V": 0.72}}, "without_it_on_the_same_k_points": {"sizes_of_spin_moments_μB": {"V": 0.73}}, "list_of_orders": [{"order": "the ground state's order (spins opposed in all of the V–V pairs at 3.11 Å and all at 4.49 Å)", "energy_meV_per_magnetic_atom": -9.4}, {"order": "spins opposed in half of the V–V pairs at 3.11 Å and all at 4.49 Å (0.4 μB on V)", "energy_meV_per_magnetic_atom": -2.5}, {"order": "spins opposed in all of the V–V pairs at 3.11 Å and none at 4.49 Å (0.3 μB on V)", "energy_meV_per_magnetic_atom": -0.2}, {"order": "no moments", "energy_meV_per_magnetic_atom": 0}]}, "structure": {"cell": {"a": 3.124, "b": 4.47, "c": 8.811}, "sites": [["Ti", "2a", 0, 0, 0], ["V", "2c", 0.5, 0.5, 0], ["W", "4j", 0.5, 0, 0.2565]], "relaxed_in": "r²SCAN", "starting_structure": "a calculated one, made by putting other elements into a structure from the Materials Project or the Crystallography Open Database and relaxing it with the learned potential PET-OMat"}, "ground_state": {"method": "r²SCAN", "program": "dft", "energy_above_hull_meV_per_atom": 41}, "notes_on_the_results": {"notes": ["By their coarse meshes of k-points, the list's energies can be several meV off.", "Another structure of this formula, one from OQMD in space group F-43m, lies 13 meV per atom below the crystal.", "Spins are opposed in all of the V–V pairs at 3.12 Å and in all at 4.47 Å. The spins form alternating (110) layers, 2.6 Å apart. Only some starts reach its moments, and DFT often gives such a metal moments that the real one lacks, so this one's may not be real.", "This is the lowest state found from nine collinear starts. The list's distances and energies, per V, are from rougher runs with fewer k-points, on the structure relaxed from parallel spins. With the two compared states relaxed and with the full k-points, this state lies 9.0 meV per V below the state without moments."]}}